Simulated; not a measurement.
{"formula": "C13H20BNO2", "space_group": "P-1", "property": "electric field gradients and quadrupole couplings", "method": {"name": "r²SCAN+rVV10", "program": "dft", "known_error": "In our tests on 74 crystals, 83 quadrupole couplings of various elements lay typically 10% from the measured ones, and within 25% four times in five, though small ones can be far off."}, "notes": ["The gradients are for atoms at rest. Vzz is the tensor's principal value of largest size. A coupling is the size of eQVzz/h, for the isotope's tabulated quadrupole moment Q (Stone, IAEA, INDC(NDS)-0833, 2021). A site's number counts its element's sites in the structure's order.", "Our tests had no ²H, and no ¹⁴N in a molecule. Where water or a CH₃, NH₃ or NH₄ group turns, a measured coupling is an average, and can be far smaller.", "The remaining notes are on the crystal's structure and ground state.", "In a crystal of molecules, the gap in r²SCAN+rVV10 was typically 35 to 45% narrower than by G₀W₀ in our tests."], "values": {"sites": {"C1": {"Vzz_1e21_V_per_m2": 2.93, "asymmetry": 0.19}, "C2": {"Vzz_1e21_V_per_m2": 3.07, "asymmetry": 0.12}, "C3": {"Vzz_1e21_V_per_m2": 2.81, "asymmetry": 0.23}, "C4": {"Vzz_1e21_V_per_m2": 3.15, "asymmetry": 0.06}, "C5": {"Vzz_1e21_V_per_m2": 2.89, "asymmetry": 0.08}, "C6": {"Vzz_1e21_V_per_m2": 2.72, "asymmetry": 0.41}, "C7": {"Vzz_1e21_V_per_m2": 0.47, "asymmetry": 0.54}, "C8": {"Vzz_1e21_V_per_m2": -2.02, "asymmetry": 0.35}, "C9": {"Vzz_1e21_V_per_m2": 3.14, "asymmetry": 0.4}, "C10": {"Vzz_1e21_V_per_m2": 0.5, "asymmetry": 0.44}, "C11": {"Vzz_1e21_V_per_m2": 3.35, "asymmetry": 0.08}, "C12": {"Vzz_1e21_V_per_m2": 3.19, "asymmetry": 0.12}, "C13": {"Vzz_1e21_V_per_m2": 3.11, "asymmetry": 0.13}, "H1": {"Vzz_1e21_V_per_m2": 2.89, "asymmetry": 0.06, "isotope": "2H", "quadrupole_coupling_size_MHz": 0.199, "highest_NQR_line_MHz": 0.152}, "H2": {"Vzz_1e21_V_per_m2": 2.89, "asymmetry": 0.06, "isotope": "2H", "quadrupole_coupling_size_MHz": 0.2, "highest_NQR_line_MHz": 0.153}, "H3": {"Vzz_1e21_V_per_m2": 2.72, "asymmetry": 0.01, "isotope": "2H", "quadrupole_coupling_size_MHz": 0.188, "highest_NQR_line_MHz": 0.141}, "H4": {"Vzz_1e21_V_per_m2": 2.82, "asymmetry": 0.06, "isotope": "2H", "quadrupole_coupling_size_MHz": 0.195, "highest_NQR_line_MHz": 0.149}, "H5": {"Vzz_1e21_V_per_m2": 2.7, "asymmetry": 0.07, "isotope": "2H", "quadrupole_coupling_size_MHz": 0.187, "highest_NQR_line_MHz": 0.143}, "H6": {"Vzz_1e21_V_per_m2": 2.82, "asymmetry": 0.07, "isotope": "2H", "quadrupole_coupling_size_MHz": 0.195, "highest_NQR_line_MHz": 0.15}, "H7": {"Vzz_1e21_V_per_m2": 2.69, "asymmetry": 0.02, "isotope": "2H", "quadrupole_coupling_size_MHz": 0.186, "highest_NQR_line_MHz": 0.14}, "H8": {"Vzz_1e21_V_per_m2": 2.92, "asymmetry": 0.06, "isotope": "2H", "quadrupole_coupling_size_MHz": 0.202, "highest_NQR_line_MHz": 0.155}, "H9": {"Vzz_1e21_V_per_m2": 2.77, "asymmetry": 0.06, "isotope": "2H", "quadrupole_coupling_size_MHz": 0.191, "highest_NQR_line_MHz": 0.146}, "H10": {"Vzz_1e21_V_per_m2": 2.69, "asymmetry": 0.03, "isotope": "2H", "quadrupole_coupling_size_MHz": 0.186, "highest_NQR_line_MHz": 0.141}, "H11": {"Vzz_1e21_V_per_m2": 2.73, "asymmetry": 0.02, "isotope": "2H", "quadrupole_coupling_size_MHz": 0.189, "highest_NQR_line_MHz": 0.142}, "H12": {"Vzz_1e21_V_per_m2": 2.66, "asymmetry": 0.05, "isotope": "2H", "quadrupole_coupling_size_MHz": 0.184, "highest_NQR_line_MHz": 0.14}, "H13": {"Vzz_1e21_V_per_m2": 2.7, "asymmetry": 0.02, "isotope": "2H", "quadrupole_coupling_size_MHz": 0.187, "highest_NQR_line_MHz": 0.141}, "H14": {"Vzz_1e21_V_per_m2": 2.59, "asymmetry": 0.07, "isotope": "2H", "quadrupole_coupling_size_MHz": 0.179, "highest_NQR_line_MHz": 0.137}, "H15": {"Vzz_1e21_V_per_m2": 2.71, "asymmetry": 0.05, "isotope": "2H", "quadrupole_coupling_size_MHz": 0.187, "highest_NQR_line_MHz": 0.143}, "H16": {"Vzz_1e21_V_per_m2": 2.59, "asymmetry": 0.06, "isotope": "2H", "quadrupole_coupling_size_MHz": 0.179, "highest_NQR_line_MHz": 0.137}, "H17": {"Vzz_1e21_V_per_m2": 2.69, "asymmetry": 0.06, "isotope": "2H", "quadrupole_coupling_size_MHz": 0.186, "highest_NQR_line_MHz": 0.142}, "H18": {"Vzz_1e21_V_per_m2": 2.62, "asymmetry": 0.08, "isotope": "2H", "quadrupole_coupling_size_MHz": 0.181, "highest_NQR_line_MHz": 0.139}, "H19": {"Vzz_1e21_V_per_m2": 2.66, "asymmetry": 0.06, "isotope": "2H", "quadrupole_coupling_size_MHz": 0.184, "highest_NQR_line_MHz": 0.141}, "H20": {"Vzz_1e21_V_per_m2": 2.73, "asymmetry": 0.06, "isotope": "2H", "quadrupole_coupling_size_MHz": 0.188, "highest_NQR_line_MHz": 0.144}, "B": {"Vzz_1e21_V_per_m2": -1.75, "asymmetry": 0.14, "Vzz_axis": "towards a neighbouring C", "isotope": "11B", "quadrupole_coupling_size_MHz": 1.72, "highest_NQR_line_MHz": 0.861}, "O1": {"Vzz_1e21_V_per_m2": 16.7, "asymmetry": 0.61, "isotope": "17O", "quadrupole_coupling_size_MHz": 10.4, "highest_NQR_line_MHz": 2.93}, "O2": {"Vzz_1e21_V_per_m2": 16.2, "asymmetry": 0.7, "isotope": "17O", "quadrupole_coupling_size_MHz": 10.0, "highest_NQR_line_MHz": 2.79}, "N": {"Vzz_1e21_V_per_m2": -5.11, "asymmetry": 0.53, "isotope": "14N", "quadrupole_coupling_size_MHz": 2.52, "highest_NQR_line_MHz": 2.23}}}, "structure": {"cell": {"a": 8.874, "b": 9.204, "c": 9.288, "alpha": 63.64, "beta": 79.23, "gamma": 60.71}, "sites": [["C", "2i", 0.0258, 0.2592, 0.1639], ["C", "2i", 0.0333, 0.9888, 0.177], ["C", "2i", 0.0904, 0.1206, 0.1108], ["C", "2i", 0.0906, 1.0031, 0.7062], ["C", "2i", 0.0975, 0.7328, 0.7191], ["C", "2i", 0.1578, 0.863, 0.6543], ["C", "2i", 0.1625, 0.5049, 0.2919], ["C", "2i", 0.2095, 0.5146, 0.4361], ["C", "2i", 0.297, 0.8497, 0.5332], ["C", "2i", 0.3102, 0.4875, 0.1762], ["C", "2i", 0.4307, 0.2341, 0.8066], ["C", "2i", 0.4432, 0.0812, 0.7721], ["C", "2i", 0.4761, 0.3173, 0.2574], ["H", "2i", 0.0719, 0.3609, 0.1144], ["H", "2i", 0.0841, 0.8801, 0.1366], ["H", "2i", 0.0413, 0.6235, 0.2297], ["H", "2i", 0.1039, 0.5279, 0.5198], ["H", "2i", 0.1372, 0.1048, 0.6556], ["H", "2i", 0.148, 0.6248, 0.6775], ["H", "2i", 0.1424, 0.3841, 0.3332], ["H", "2i", 0.1851, 0.1154, 0.0183], ["H", "2i", 0.2243, 0.6386, 0.3941], ["H", "2i", 0.261, 0.8436, 0.4307], ["H", "2i", 0.2812, 0.4806, 0.0704], ["H", "2i", 0.3216, 0.9672, 0.4904], ["H", "2i", 0.3306, 0.6087, 0.1309], ["H", "2i", 0.3044, 0.2997, 0.8553], ["H", "2i", 0.3704, 0.0114, 0.8547], ["H", "2i", 0.4208, 0.0218, 0.2199], ["H", "2i", 0.4197, 0.699, 0.8273], ["H", "2i", 0.4469, 0.5688, 0.6388], ["H", "2i", 0.4574, 0.1954, 0.3052], ["H", "2i", 0.4673, 0.8125, 0.1094], ["B", "2i", 0.3838, 0.3403, 0.5314], ["O", "2i", 0.3717, 0.1697, 0.6142], ["O", "2i", 0.4481, 0.3599, 0.6542], ["N", "2i", 0.465, 0.6828, 0.6024]], "relaxed_in": "r²SCAN+rVV10", "starting_structure": "a measured one from the Crystallography Open Database"}, "ground_state": {"method": "r²SCAN+rVV10", "program": "dft", "energy_above_hull_meV_per_atom": 149, "magnetic_order": "none"}, "notes_on_the_results": {"notes": ["By Löwdin's projections, B's p orbital along the axis of Vzz holds 0.74 electrons, and the two across it 0.56 each on average. These counts move charge from anions to cations, so they compare only between sites with like neighbours, and to about 0.03 electron. In our tests an imbalance of under 0.2 electron followed the gradient poorly.", "The remaining notes are on the crystal's structure and ground state.", "Its volume ends 6% smaller than in the measured structure from which it began. The calculation leaves out thermal and zero-point expansion."]}, "run_times": {"this_property": ["r²SCAN+rVV10 single point with electric field gradients (74 atoms, 64 k-points): 19 s on 16 vCPUs (AMD EPYC).", "r²SCAN+rVV10 single point (74 atoms, 64 k-points): 32 s on 16 vCPUs (AMD EPYC).", "Together these used 14 vCPU-minutes."]}}